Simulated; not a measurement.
{"formula": "Pt2ZrIn", "space_group": "P6_3/mmc", "property": "electric field gradients and quadrupole couplings", "method": {"name": "r²SCAN", "program": "dft", "known_error": "These runs use's own PAW data, which differ from the ground state's."}, "notes": ["The gradients are for atoms at rest. Vzz is the tensor's principal value of largest size. A coupling is the size of eQVzz/h, for the isotope's tabulated quadrupole moment Q (Stone, IAEA, INDC(NDS)-0833, 2021).", "Spin–orbit coupling is left out, which can move the gradients at and beside Pt and In. In our tests it moved some heavy elements' by next to nothing, and Bi's in Bi₂Se₃ by over half.", "We haven't compared a gradient at Pt with measurement, so the known error doesn't cover it."], "caution": "Some of these results are doubtful; see the notes after them.", "values": {"sites": {"Pt": {"Vzz_1e21_V_per_m2": -13.8, "asymmetry": 0.0, "Vzz_axis": "along c (along its bonds to Pt and Zr)"}, "Zr": {"Vzz_1e21_V_per_m2": -8.57, "asymmetry": 0.0, "isotope": "91Zr", "quadrupole_coupling_size_MHz": 36.5, "highest_NQR_line_MHz": 10.9}, "In": {"Vzz_1e21_V_per_m2": 20.9, "asymmetry": 0.0, "isotope": "115In", "quadrupole_coupling_size_MHz": 390, "highest_NQR_line_MHz": 65.0}}}, "structure": {"cell": {"a": 4.48, "c": 8.623}, "sites": [["Pt", "4f", "1/3", "2/3", 0.5906], ["Zr", "2c", "1/3", "2/3", 0.25], ["In", "2a", 0, 0, 0]], "relaxed_in": "r²SCAN", "starting_structure": "a calculated one from the Alexandria database"}, "ground_state": {"method": "r²SCAN", "program": "dft", "energy_above_hull_meV_per_atom": 10, "magnetic_order": "none"}, "notes_on_the_results": {"notes": ["By Löwdin's projections in the DFT code, Pt's d orbitals hold 9.00 electrons, and dxy + dx²−y² − (dxz + dyz)/2 − dz² is −0.02, with z along the axis of Vzz. These counts move charge from anions to cations, so they compare only between sites with like neighbours, and to about 0.03 electron. A positive imbalance makes Vzz more positive, but uneven p orbitals, which aren't counted, often outweigh it.", "The gradient at Pt is what is left of large parts that cancel.", "At Zr and In, a coarser mesh of k-points may change the gradient by up to a quarter, or by 0.04 × 10²¹ V/m² where it is small."]}, "run_times": {"this_property": ["r²SCAN single point with electric field gradients (8 atoms, 3,240 k-points): 32 s on 4 vCPUs (Intel Xeon).", "r²SCAN single point with electric field gradients on a coarser k-mesh as a check (8 atoms, 1,568 k-points): 29 s on 4 vCPUs (Intel Xeon).", "r²SCAN single point (8 atoms, 726 k-points): 16 s on 4 vCPUs (AMD EPYC).", "Together these used 5.1 vCPU-minutes."]}}